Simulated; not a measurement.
{"material": "amorphous SiO₂/largely crystalline HfO₂ with an oxide layer of 50% Ga and 50% Po", "family": "dipole layers between amorphous silica and largely crystalline hafnia", "design": {"dopant": "Ga", "codopant": "Po", "share": 50}, "added_cations_1e14_per_cm2": {"Ga": 3.63, "Po": 3.63}, "method": "Learned potentials made this structure. NEP89 quenched the two films, and PET-MAD relaxed them, and then, with every mass set to 25 u, melted the middle of the stack at 5000 K, held it at 3200 K for 4.5 ps, cooled it to 1400 K in 9 ps and then to 100 K, and relaxed it. r²SCAN at 500 eV (PAW, Γ point, dipole correction) then relaxed it for up to 12 steps, towards 0.12 eV/Å. Atoms tagged 0 stayed where the potentials put them, and those tagged 2 moved as one body. The undoped stacks' and crystalline oxides' values were calculated beforehand in the DFT code, with the same PAW files. A threshold shift is the vacuum step of a blank, which is the same stack with a layer of HfO₂, less this stack's.", "check_against_measurements": "This method missed its check: for six elements, differences between mean shifts were 0.32 V off, where 0.25 was allowed and predicting no change gives 0.44. That supports a large change's direction, and not its size. The other quantities are unchecked. No measured shift was compared for Ga. No measured shift was compared for Po.", "limits": "There is no silicon channel, gate metal or fixed charge, and the layer was put at the interface by hand. The potentials have no explicit long-range electrostatics. PET-MAD's energies favour large dipoles more than r²SCAN's do, so it probably exaggerates differences between layers. The slab's free faces can set its gap. The melt's height is fixed by an assumed volume for each oxide, which the added thickness mostly repeats.", "note": "This is one small glass. Its step scatters from glass to glass by 0.6 to 1.2 V, depending on the layer, so only the mean of many is a prediction. A state's shares are as the DFT code divides it among the atoms, and another division would give other shares.", "zero_of_the_shifts": "The blank only adds HfO₂ to HfO₂, which should shift nothing, yet its vacuum step lies 0.26 ± 0.05 V from that of the stack with no layer, for an unknown cause. So the zero of these shifts is unsure by about that much, and those from the blank were mostly more negative than the measured ones.", "threshold_shift_of_all_cells_V": {"mean": -0.516, "standard_error": 0.066, "cells": 127, "mean_from_the_stack_with_no_layer": -0.252}, "r2SCAN": {"vacuum_step_hafnia_less_silica_eV": -1.489, "slab_gap_eV": 3.396, "highest_filled_state_shares": {"Si": 0.0, "O": 0.96, "Hf": 0.04, "Ga": 0.0, "Po": 0.0}, "lowest_empty_state_shares": {"Si": 0.01, "O": 0.47, "Hf": 0.04, "Ga": 0.01, "Po": 0.48}, "threshold_shift_V": 0.016, "largest_force_left_eV_per_angstrom": 0.098, "dopants": {"Ga": {"effective_coordination_number": 4.13, "oxygen_bond_angstrom": 1.872, "share_of_its_oxygens_on_Si": 0.06, "share_of_its_oxygens_on_Hf": 0.75}, "Po": {"effective_coordination_number": 3.69, "oxygen_bond_angstrom": 2.086, "share_of_its_oxygens_on_Si": 0.19, "share_of_its_oxygens_on_Hf": 0.56}}, "Si_O_Si_bridges": 44, "oxygens_on_one_Si": 8, "O_O_bonds": 0}, "structure_from_the_learned_potentials": {"cell_angstrom": [10.5, 10.5, 29.0], "elements": "Si Si O O O O O Si O O Si O O O Si O O O Si O O Si Si O O O O Si O O O O Si O Si O Si O Si O O O O O Si O Si Si Si O O Si Si O O O O O O Si O O O O O Si O Si Si O Si O O O O Hf O Hf Hf Hf O O O O O O Hf Hf Hf O O O Hf Hf Hf O O O O O Hf O O O O Hf Hf O O Hf O Hf O O O Hf Hf O O O Hf Hf O O Hf O Hf Hf O Hf O Hf O O O O O O O O O O O O O O O O Ga Po O O Po O Ga O Ga Po O O O O O Ga Po O", "tags": "0001110101000000110010010001101100011110110111111000000001011011000101102221221221121121121221121121222211112222121212121211112221221111111122221111111111111111111111", "positions_angstrom": [[7.484, 8.54, 6.112], [7.099, 0.85, 6.101], [1.597, 6.34, 5.77], [8.248, 6.499, 15.257], [4.301, 3.92, 14.154], [8.367, 3.596, 18.394], [4.735, 9.194, 8.778], [3.667, 8.477, 11.539], [6.748, 2.186, 5.234], [10.401, 0.564, 10.993], [2.865, 2.581, 6.237], [6.34, 3.605, 7.345], [8.898, 7.745, 6.159], [1.711, 3.65, 5.8], [1.023, 4.974, 6.411], [5.766, 0.5, 7.0], [1.766, 3.39, 14.777], [9.419, 5.194, 12.792], [5.43, 6.338, 5.876], [4.28, 2.982, 5.597], [5.877, 2.851, 10.931], [6.027, 9.98, 8.251], [9.657, 0.68, 7.931], [10.086, 3.095, 11.329], [5.428, 6.012, 7.491], [2.886, 7.628, 7.727], [1.308, 4.886, 8.013], [3.211, 2.762, 14.456], [2.111, 6.231, 9.978], [9.919, 5.189, 6.219], [6.452, 0.499, 9.473], [7.916, 7.518, 17.579], [6.574, 5.019, 8.127], [10.076, 2.051, 8.725], [5.82, 3.424, 5.804], [1.732, 2.317, 10.15], [5.539, 1.285, 10.575], [3.284, 1.604, 13.312], [2.716, 5.781, 11.438], [6.456, 7.503, 5.446], [4.047, 1.248, 9.934], [10.201, 5.39, 10.235], [7.07, 8.876, 7.66], [2.936, 7.184, 12.228], [5.11, 4.238, 10.546], [6.291, 5.018, 9.719], [10.437, 4.648, 11.674], [4.319, 0.366, 13.13], [9.443, 9.827, 10.577], [3.097, 2.569, 7.836], [2.08, 8.963, 5.64], [1.762, 10.338, 6.471], [2.645, 7.499, 6.122], [8.332, 1.097, 7.12], [2.472, 10.2, 7.915], [7.482, 9.965, 5.3], [10.321, 6.966, 8.17], [2.777, 8.818, 10.21], [4.007, 6.961, 5.432], [0.747, 5.942, 9.124], [3.392, 9.618, 12.66], [2.395, 1.121, 5.716], [9.386, 9.96, 8.954], [3.84, 3.863, 9.653], [0.201, 0.15, 6.8], [9.241, 6.435, 7.049], [7.943, 5.784, 7.74], [0.167, 2.014, 10.287], [3.154, 8.936, 8.648], [9.684, 8.308, 11.083], [3.126, 2.451, 9.4], [5.884, 4.93, 5.148], [5.711, 4.081, 21.836], [5.713, 7.582, 21.829], [8.238, 0.588, 22.03], [0.796, 7.276, 19.215], [8.235, 7.586, 22.027], [4.454, 0.581, 23.413], [2.69, 10.12, 18.531], [9.704, 4.084, 23.425], [2.984, 7.578, 22.02], [6.252, 4.843, 17.524], [9.813, 4.193, 15.77], [0.464, 0.594, 21.832], [2.724, 7.95, 18.354], [9.346, 1.262, 16.278], [4.456, 4.079, 23.418], [5.818, 0.404, 19.619], [8.272, 2.878, 16.529], [5.744, 2.333, 23.793], [9.733, 1.029, 19.145], [0.46, 4.082, 21.842], [9.704, 7.585, 23.414], [6.378, 4.068, 19.427], [2.9, 2.924, 18.518], [3.305, 2.327, 23.848], [10.036, 5.744, 19.525], [1.784, 2.619, 20.186], [0.496, 9.336, 23.776], [6.766, 2.185, 20.126], [1.872, 9.332, 22.309], [0.462, 7.58, 21.831], [2.988, 0.585, 22.022], [3.305, 9.329, 23.834], [6.342, 10.372, 17.828], [5.033, 0.414, 16.431], [1.289, 4.653, 16.285], [7.314, 3.86, 14.958], [8.554, 5.84, 23.846], [9.708, 0.586, 23.416], [5.715, 0.592, 21.834], [1.868, 2.332, 22.322], [1.756, 1.283, 17.784], [5.744, 9.333, 23.78], [3.284, 9.767, 16.62], [7.12, 5.834, 22.318], [5.301, 3.885, 15.881], [8.236, 4.085, 22.039], [4.205, 9.482, 19.915], [3.306, 5.834, 23.844], [3.975, 7.506, 19.886], [7.123, 9.336, 22.317], [5.788, 8.406, 16.095], [7.041, 9.336, 20.234], [7.773, 7.608, 19.539], [0.895, 3.75, 18.007], [4.453, 7.579, 23.408], [1.868, 5.829, 22.321], [8.557, 9.335, 23.845], [1.707, 8.233, 16.263], [0.495, 5.836, 23.792], [7.12, 2.336, 22.324], [1.507, 9.372, 20.17], [7.412, 8.41, 13.586], [7.226, 5.762, 20.23], [5.469, 5.974, 15.492], [2.246, 6.226, 20.167], [0.947, 6.562, 17.146], [0.723, 9.447, 17.639], [3.196, 4.295, 16.95], [8.556, 2.334, 23.852], [5.744, 5.833, 23.785], [0.496, 2.331, 23.795], [2.985, 4.081, 22.036], [5.263, 8.2, 11.413], [0.072, 8.345, 15.098], [5.57, 7.173, 18.82], [3.021, 7.26, 15.169], [0.028, 0.714, 17.498], [10.156, 3.662, 19.663], [3.932, 2.101, 15.815], [1.531, 4.864, 12.086], [8.551, 8.416, 15.487], [4.465, 3.808, 19.351], [6.225, 6.72, 17.098], [4.28, 5.204, 11.569], [10.286, 10.194, 20.18], [7.528, 8.029, 11.622], [6.327, 2.2, 16.585], [4.158, 1.164, 18.511], [7.926, 9.988, 11.254], [9.597, 8.501, 19.698], [5.468, 0.584, 12.016], [8.733, 4.942, 14.443], [4.88, 7.619, 14.448], [5.098, 10.417, 14.475]]}, "structure_after_r2SCAN": {"cell_angstrom": [10.5, 10.5, 29.0], "elements": "Si Si O O O O O Si O O Si O O O Si O O O Si O O Si Si O O O O Si O O O O Si O Si O Si O Si O O O O O Si O Si Si Si O O Si Si O O O O O O Si O O O O O Si O Si Si O Si O O O O Hf O Hf Hf Hf O O O O O O Hf Hf Hf O O O Hf Hf Hf O O O O O Hf O O O O Hf Hf O O Hf O Hf O O O Hf Hf O O O Hf Hf O O Hf O Hf Hf O Hf O Hf O O O O O O O O O O O O O O O O Ga Po O O Po O Ga O Ga Po O O O O O Ga Po O", "tags": "0001110101000000110010010001101100011110110111111000000001011011000101102221221221121121121221121121222211112222121212121211112221221111111122221111111111111111111111", "positions_angstrom": [[7.484, 8.54, 6.112], [7.099, 0.85, 6.101], [1.597, 6.34, 5.77], [8.137, 6.49, 15.114], [4.422, 3.808, 14.254], [8.584, 3.352, 18.506], [4.735, 9.194, 8.778], [3.699, 8.448, 11.564], [6.748, 2.186, 5.234], [10.528, 0.578, 10.956], [2.865, 2.581, 6.237], [6.34, 3.605, 7.345], [8.898, 7.745, 6.159], [1.711, 3.65, 5.8], [1.023, 4.974, 6.411], [5.766, 0.5, 7.0], [1.886, 3.269, 14.912], [9.492, 5.152, 12.856], [5.43, 6.338, 5.876], [4.28, 2.982, 5.597], [5.894, 2.831, 10.965], [6.027, 9.98, 8.251], [9.657, 0.68, 7.931], [10.08, 3.094, 11.319], [5.428, 6.012, 7.491], [2.886, 7.628, 7.727], [1.308, 4.886, 8.013], [3.333, 2.657, 14.581], [2.13, 6.208, 9.978], [9.919, 5.189, 6.219], [6.432, 0.481, 9.495], [8.11, 7.304, 17.626], [6.574, 5.019, 8.127], [10.076, 2.051, 8.725], [5.82, 3.424, 5.804], [1.748, 2.445, 10.136], [5.532, 1.269, 10.61], [3.358, 1.511, 13.437], [2.736, 5.755, 11.436], [6.456, 7.503, 5.446], [4.031, 1.272, 9.983], [10.218, 5.405, 10.262], [7.07, 8.876, 7.66], [2.97, 7.145, 12.233], [5.155, 4.225, 10.554], [6.33, 5.005, 9.727], [10.464, 4.634, 11.688], [4.373, 0.273, 13.194], [9.511, 9.876, 10.585], [3.097, 2.569, 7.836], [2.08, 8.963, 5.64], [1.762, 10.338, 6.471], [2.645, 7.499, 6.122], [8.332, 1.097, 7.12], [2.472, 10.2, 7.915], [7.482, 9.965, 5.3], [10.321, 6.966, 8.17], [2.813, 8.8, 10.225], [4.007, 6.961, 5.432], [0.752, 5.939, 9.129], [3.417, 9.563, 12.708], [2.395, 1.121, 5.716], [9.4, 9.968, 8.963], [3.927, 3.875, 9.598], [0.201, 0.15, 6.8], [9.241, 6.435, 7.049], [7.943, 5.784, 7.74], [0.205, 2.046, 10.267], [3.154, 8.936, 8.648], [9.714, 8.363, 11.127], [3.155, 2.487, 9.396], [5.884, 4.93, 5.148], [5.938, 3.839, 21.909], [5.941, 7.34, 21.902], [8.466, 0.346, 22.103], [0.998, 7.049, 19.364], [8.463, 7.344, 22.1], [4.682, 0.339, 23.486], [2.897, 9.937, 18.619], [9.932, 3.842, 23.498], [3.212, 7.336, 22.093], [6.526, 4.64, 17.572], [9.898, 4.187, 15.872], [0.691, 0.352, 21.905], [2.896, 7.762, 18.442], [9.543, 1.187, 16.386], [4.683, 3.838, 23.492], [6.036, 0.179, 19.683], [8.44, 2.785, 16.594], [5.972, 2.092, 23.866], [10.006, 0.893, 19.277], [0.688, 3.84, 21.915], [9.932, 7.343, 23.487], [6.628, 3.833, 19.494], [3.099, 2.745, 18.579], [3.532, 2.085, 23.921], [10.235, 5.53, 19.655], [1.986, 2.427, 20.252], [0.724, 9.094, 23.849], [6.994, 1.947, 20.206], [2.1, 9.09, 22.382], [0.69, 7.338, 21.904], [3.216, 0.343, 22.096], [3.533, 9.088, 23.907], [6.558, 10.195, 17.876], [5.213, 0.26, 16.507], [1.413, 4.515, 16.419], [7.431, 3.755, 15.004], [8.782, 5.598, 23.92], [9.935, 0.344, 23.49], [5.943, 0.35, 21.907], [2.096, 2.09, 22.395], [1.992, 1.115, 17.846], [5.971, 9.091, 23.854], [3.481, 9.583, 16.727], [7.348, 5.592, 22.391], [5.483, 3.729, 15.948], [8.463, 3.843, 22.112], [4.417, 9.271, 19.986], [3.533, 5.592, 23.918], [4.176, 7.3, 19.947], [7.35, 9.094, 22.39], [5.959, 8.274, 16.141], [7.252, 9.1, 20.295], [7.987, 7.377, 19.603], [1.026, 3.518, 18.08], [4.681, 7.337, 23.481], [2.096, 5.587, 22.394], [8.785, 9.093, 23.918], [1.82, 8.095, 16.385], [0.722, 5.594, 23.866], [7.348, 2.094, 22.397], [1.715, 9.146, 20.255], [7.692, 8.675, 13.664], [7.441, 5.533, 20.299], [5.466, 5.838, 15.666], [2.47, 5.986, 20.246], [1.113, 6.408, 17.271], [0.906, 9.341, 17.728], [3.313, 4.176, 17.085], [8.784, 2.092, 23.925], [5.972, 5.591, 23.858], [0.724, 2.089, 23.868], [3.212, 3.839, 22.109], [5.308, 8.198, 11.486], [0.147, 8.154, 15.256], [5.775, 6.969, 18.891], [3.123, 7.235, 15.165], [0.244, 0.626, 17.586], [10.364, 3.423, 19.773], [4.087, 1.983, 15.927], [1.561, 4.828, 12.084], [8.643, 8.331, 15.596], [4.725, 3.561, 19.367], [6.41, 6.53, 17.167], [4.295, 5.153, 11.586], [10.506, 9.986, 20.247], [7.612, 8.195, 11.74], [6.519, 2.029, 16.626], [4.377, 0.96, 18.581], [8.011, 10.123, 11.274], [9.801, 8.303, 19.766], [5.482, 0.548, 12.046], [8.817, 4.894, 14.514], [5.003, 7.47, 14.558], [5.167, 10.287, 14.52]]}, "run_times": ["melt and quench of 2 cells with the learned potential PET-MAD, 64 runs (166 atoms): 2,006 to 6,921 s each on 4 vCPUs (AMD EPYC, Intel Xeon).", "r²SCAN relaxation, 128 runs (166 atoms): 451 to 1,874 s each on 16 vCPUs (AMD EPYC, Intel Xeon).", "HSE06 single point, 4 runs (166 atoms): 658 to 1,834 s each on 16 vCPUs (AMD EPYC, Intel Xeon)."]}